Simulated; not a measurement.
{"formula": "KTlHfTe3", "space_group": "P2_1/m", "property": "relaxed structure and formation energy", "method": {"name": "r²SCAN+rVV10", "program": "our DFT code"}, "notes": ["A learned potential took the relaxation's first steps, and DFT finished it. No distortion of lower symmetry was looked for, except any that an order of spins or orbitals brings, so the crystal may be unstable against one.", "The values with spin–orbit coupling rest on a further run, with no atom moved. All the others leave it out. In our tests on six compounds, our DFT code and VASP differed by 0.01 eV per atom on average in the coupling's effect on the formation energy.", "The hull is built from a list of measured and predicted phases of these elements, in the same method. Most of those were relaxed by a learned potential and then loosely by DFT, which in a few left the potential's cell as it was.", "In our tests the cohesive energies of 22 transition metals missed by 0.4 eV per atom on average, and a compound carries its elements' errors in proportion.", "Without spin–orbit coupling, which lowers free atoms of Tl, Pb, Bi and Po, the cohesive energy is too high.", "A label such as Te1 counts that element's sites, in the structure's order.", "The formation energy is relative to bcc K, hcp Tl, hcp Hf and trigonal Te.", "Our list of phases has no other structure of this formula, so none was compared.", "Without spin–orbit coupling, a narrow gap in r²SCAN+rVV10 of a compound of Sb, Te, Hg or Tl can be too wide as well as too narrow."], "caution": "Some of these results are doubtful; see the notes after them.", "structure": {"cell": {"a": 8.482, "b": 4.21, "c": 11.324, "beta": 95.69}, "sites": [["K", "2e", 0.2467, 0.25, 0.4806], ["Tl", "2e", 0.9384, 0.25, 0.8558], ["Hf", "2e", 0.5933, 0.25, 0.1699], ["Te", "2e", 0.3102, 0.25, 0.9868], ["Te", "2e", 0.5608, 0.25, 0.7063], ["Te", "2e", 0.8841, 0.25, 0.3059]], "relaxed_in": "r²SCAN+rVV10", "before_relaxation": {"source": "a calculated one from the Open Quantum Materials Database", "space_group": "P2_1/m", "cell": {"a": 8.599, "b": 4.249, "c": 11.536, "beta": 95.8}, "sites": [["K", "2e", 0.2491, 0.25, 0.4822], ["Tl", "2e", 0.9409, 0.25, 0.8561], ["Hf", "2e", 0.5944, 0.25, 0.1689], ["Te", "2e", 0.3125, 0.25, 0.9865], ["Te", "2e", 0.5602, 0.25, 0.7108], ["Te", "2e", 0.8815, 0.25, 0.3041]]}}, "values": {"formation_energy_eV_per_atom": -0.928, "energy_above_hull_meV_per_atom": 0, "cohesive_energy_eV_per_atom": 3.84, "band_gap_eV": 0.55, "gap_is_direct": false, "least_direct_gap_eV": 0.82, "density_g_per_cm3": 6.64, "volume_Å3_per_atom": 33.53, "magnetic_order": "none", "formation_energy_with_spin_orbit_eV_per_atom": -0.903, "band_gap_with_spin_orbit_eV": 0.48, "least_direct_gap_with_spin_orbit_eV": 0.72, "dimensions_of_bonding": 3, "is_polar": false, "nearest_neighbours_Å": {"Hf–Te": 2.78, "Tl–Te": 3.26, "K–Te": 3.47}, "neighbours": {"K": "6 Te (2 at 3.47, 1 at 3.49 and 3 at 3.50 Å) [KTe₆ octahedron, angles 74 to 105°]", "Tl": "6 Te at 3.26 to 3.58 Å", "Hf": "6 Te at 2.78 to 3.01 Å [HfTe₆ octahedron, angles 80 to 99°]", "Te1": "3 Hf (2 at 2.92 and 1 at 3.01 Å) and 3 Tl (1 at 3.35 and 2 at 3.58 Å)", "Te2": "2 Hf at 2.91 Å (93° apart), 1 Tl at 3.47 Å and 3 K at 3.50 Å", "Te3": "1 Hf at 2.78 Å, 2 Tl at 3.26 Å and 3 K (2 at 3.47 and 1 at 3.49 Å)"}, "shortest_distances_of_other_pairs_Å": {"Tl–Tl": 3.94}, "lowest_mixture_of_other_formulas": [{"formula": "K2HfTe3", "space_group": "C2/m", "share_of_atoms": 0.5, "formation_energy_eV_per_atom": -1.176, "structure_is_from": "OQMD"}, {"formula": "Tl4HfTe4", "space_group": "R-3", "share_of_atoms": 0.375, "formation_energy_eV_per_atom": -0.567, "structure_is_from": "the Materials Project"}, {"formula": "HfTe2", "space_group": "P-3m1", "share_of_atoms": 0.125, "formation_energy_eV_per_atom": -0.981, "structure_is_from": "the Materials Project"}], "energy_above_that_mixture_meV_per_atom": -5}, "notes_on_the_results": {"notes": ["With a gap as narrow as this crystal's, r²SCAN+rVV10 can put the wrong valley lowest, as it does in Ge.", "Through its 6 Te, Tl shares edges with 4 Tl and 5 Hf, and corners with 3 Hf. Through its 6 Te, Hf shares edges with 5 Tl and 4 Hf, and corners with 3 Tl. That count leaves out K.", "The relaxed crystal is itself among the listed phases, one from OQMD.", "No moments survive from a start with parallel spins.", "The band gap is indirect, from a point near k = (0.49, 0.08, −0.01) to a point near k = (0.14, 0, −0.08). At their nearest, the two edges' k-points lie 0.29 Å⁻¹ apart. The least direct gap lies at a point near k = (0.5, 0.06, −0.01). Here k is in the reciprocal axes of the conventional cell."], "on_the_method": {"known_error": "On compounds with a large volume per atom in our tests, it missed measured formation enthalpies by 0.06 eV per atom and volumes by 1.7% on average. Its competing phases and elements may have used any of our builds. Put on one zero, their energies agreed within 0.13 meV per atom in nine of ten, but about one magnetic run in fifty ended in another state."}}, "run_times": {"relaxation_and_ground_state": ["The learned potential PET-MAD, first guess at the structure, which DFT may not use (12 atoms): 12 s on 4 vCPUs (AMD EPYC).", "Our DFT code, r²SCAN+rVV10 single point, 2 runs (12 atoms): 9 s (30 k-points) and 12 s (24 k-points, spin-polarised) on 4 vCPUs (AMD EPYC).", "Our DFT code, r²SCAN+rVV10 single point, 2 runs (12 atoms): 9 s (100 k-points) and 18 s (128 k-points) on 16 vCPUs (Intel Xeon).", "Our DFT code, r²SCAN+rVV10 relaxation (12 atoms, 48 k-points, 8 steps): 11 s on 16 vCPUs (AMD EPYC).", "Our DFT code, r²SCAN+rVV10 single point with band energies, 3 runs (12 atoms, 60 k-points): from 17 s (bands at 30 k-points) to 20 s (bands at 125 k-points) on 16 vCPUs (Intel Xeon), summing to 56 s.", "Our DFT code, r²SCAN+rVV10+SOC single point with band energies (12 atoms, 30 k-points, bands at 17 k-points): 27 s on 16 vCPUs (Intel Xeon).", "Together these used 34 vCPU-minutes."]}}